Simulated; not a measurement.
{"material": "amorphous TeO₂", "defect": "interstitial Cu", "method": "These results are calculated by density functional theory, in the hybrid HSE06 unless a key names another functional. The film is modelled by 6 periodic cells, with no surface, which were chosen from 8 for a low energy and a wide gap. First the learned potential PET-MAD-S 1.6 quenched them from the melt at about 50 K/ps, with springs to keep hot anions from pairing. r²SCAN then aged each by keeping whichever of over 100 local disturbances lowered it, and r²SCAN+rVV10 relaxed it to zero stress. Plain r²SCAN then relaxed its atoms once more. Each site is a random hollow of a cell. The film only relaxes about the defect, and isn't melted or annealed with it, so an impurity that was there during growth may be bonded otherwise. The search can move the defect by a bond or more, and to another place at each charge. Our plane-wave PAW DFT code relaxed each charge at fixed volume and spin, first in r²SCAN (500 eV) from distorted starts and from the neighbouring charges' structures, and then in HSE06 (450 eV) from the best of those, at Γ. Spin–orbit coupling and zero-point motion are left out. Charged cells have Kumagai and Oba's correction, and vertical levels that of Gake et al., both in our own code, with the film's dielectric constants from perturbation theory in r²SCAN, at Γ in one to three of its cells.", "known_error": "In our tests, mostly on vacancies, H and main-group guests in oxides and nitrides, a site's thermodynamic level in HSE06 moved by 0.05 eV in VASP at the same structures (root mean square), by 0.2 in a cell four times as large, and by 0.2 with 60% more starts, which moved a mean of six sites by 0.1. Most hardly moved, and a few by 1 eV or more. Those starts moved HSE06's vertical levels by 0.4 eV, and formation energies in both HSE06 and r²SCAN by 0.2, apart from two sites in Si₃N₄. Where we compared them, HSE06's gaps of such cells lay from about 1.5 eV under measured ones (SiO₂ and AlN) to about 1 over (Nb₂O₅), so whether a level near an edge is in a real film's gap isn't settled.", "check_against_measurements": "In HSE06, eleven vertical levels in amorphous oxides were 0.9 eV from measured absorption, photoemission and detrapping energies (root mean square), which misses our bar of 0.6, though an absorption also has the attraction that these leave out. The error in a change was 1.2 eV, against 2.1 for predicting none. HSE06's thermodynamic levels in two silicate glasses failed against redox potentials in melts: under 80% of pairs were in order, and changes were worse than predicting none. A melt compensates each charge and these cells don't, and the errors follow the defect's charge, by about 1 eV for each unit.", "definitions": "A level is the Fermi level at which two relaxed charges are equal in energy, whatever barrier lies between them. A vertical level keeps the atoms of its first charge, and has no attraction between electron and hole. Each method's edges are its own highest filled and lowest empty levels of the same cell with nothing added. They can be tail states, and they and the film's own traps can lie on the miscoordinated atoms that a fast quench leaves. U is the level at which a charge gains an electron less that at which it loses one. It is given only at sites where every carrier is on or beside the defect, and the spin on the Cu changes in both steps with no bond between anions made or broken, so its mean needn't be the difference of the mean levels. A carrier counts as spread if under about half of it lies in a sphere of 15 atoms' volume. So small a cell can't hold a shallow, hydrogen-like state. A state with no unpaired electron is spin-restricted. Each method has its own state of each charge, which is the lowest that it found, except that one with a spread carrier has to be 0.7 eV lower to count, and one with a carrier trapped elsewhere 0.5 eV. Charges that weren't tried can be lower, as the film itself can trap further carriers. A bond is any contact within 0.45 Å of the covalent radii's sum that no third atom bridges at over 80°. Formation energies have the Fermi level at the method's own valence edge, and exchange atoms with fcc Cu. They leave out what the glass itself gained, where undoing the defect shows a gain. If the Cu held all the change, its formal valence would be the charge. An atom's spin or share is that in its Voronoi cell.", "charges_tried": ["+3", "+2", "+1", "0", "−1"], "site": "4 of 6", "place_angstrom": [3.87, 0.58, 5.15], "the_host_cells_atoms_by_number_of_bonds_in_r2scan": {"O": {"1": 3, "2": 59, "3": 6}, "Te": {"3": 8, "4": 15, "5": 11}}, "structure_before_relaxing_made_from_the_r2scan_host": {"lattice_angstrom": [[12.537, -0.058, 0.458], [-0.056, 11.544, 0.26], [0.458, 0.265, 11.559]], "positions_angstrom": {"O1": [10.78, 6.25, 7.0], "O2": [3.38, 7.62, 10.24], "O3": [12.35, 3.47, 6.59], "O4": [8.45, 5.75, 5.36], "O5": [10.99, 3.39, 11.59], "O6": [0.16, 9.71, 6.45], "O7": [2.92, 10.2, 11.82], "O8": [7.01, 1.0, 10.24], "O9": [11.35, 1.76, 4.79], "O10": [3.28, 4.28, 3.96], "O11": [6.28, 2.68, 6.14], "O12": [9.64, 2.76, 2.69], "O13": [7.9, 2.53, 0.79], "O14": [8.27, 0.73, 6.98], "O15": [9.73, 3.59, 6.33], "O16": [2.31, -0.44, 7.22], "O17": [4.28, 2.74, 9.45], "O18": [11.48, 2.67, 8.94], "O19": [4.43, 6.4, 12.42], "O20": [1.34, 10.95, 2.54], "O21": [1.52, 6.46, 3.62], "O22": [1.85, 5.16, 6.07], "O23": [5.46, 1.57, 0.75], "O24": [4.84, 11.61, 3.21], "O25": [7.72, 4.66, 2.72], "O26": [6.37, 2.29, 3.36], "O27": [4.58, 11.33, 9.63], "O28": [5.67, 8.5, 7.51], "O29": [2.14, 4.3, 10.76], "O30": [10.29, 7.3, 3.62], "O31": [10.35, 7.36, 0.86], "O32": [10.05, 8.6, 7.93], "O33": [11.82, 0.86, 2.49], "O34": [3.6, 8.21, 2.86], "O35": [6.98, 10.05, 10.44], "O36": [2.9, 8.18, 7.57], "O37": [4.67, 8.63, 0.32], "O38": [9.63, 0.25, 1.19], "O39": [6.56, 9.25, 3.88], "O40": [3.01, 2.3, 0.75], "O41": [5.58, 5.67, 7.06], "O42": [5.93, 11.35, 5.8], "O43": [8.91, 8.07, 10.22], "O44": [6.93, 10.94, 1.59], "O45": [7.34, 8.33, 0.96], "O46": [5.19, 3.94, 1.49], "O47": [10.16, 10.73, 6.66], "O48": [1.02, 9.2, 9.26], "O49": [8.82, 2.9, 9.76], "O50": [11.47, 10.47, 4.43], "O51": [7.74, 7.01, 8.02], "O52": [1.34, 2.24, 2.89], "O53": [12.22, 9.39, 1.2], "O54": [3.96, 9.32, 5.34], "O55": [3.1, 5.12, 8.42], "O56": [9.08, 9.53, 2.62], "O57": [1.91, 1.06, 9.57], "O58": [4.04, 6.66, 5.15], "O59": [2.25, 2.69, 7.28], "O60": [9.95, 11.22, 9.35], "O61": [6.67, 5.86, 0.29], "O62": [8.89, 8.91, 5.25], "O63": [5.78, 4.79, 4.5], "O64": [1.53, 4.6, 1.81], "O65": [11.48, 7.15, 9.66], "O66": [12.71, 0.88, 6.87], "O67": [0.73, 7.44, 10.99], "O68": [10.93, 4.95, 2.21], "Te69": [3.86, 4.52, 10.01], "Te70": [11.04, 2.03, 6.73], "Te71": [0.45, 0.61, 3.63], "Te72": [7.11, 2.78, 10.92], "Te73": [6.55, 11.16, 3.78], "Te74": [8.9, 10.4, 8.1], "Te75": [4.1, 9.6, 7.18], "Te76": [10.44, 2.04, 10.33], "Te77": [5.58, 5.74, 1.83], "Te78": [5.58, 11.17, 11.2], "Te79": [6.41, 1.03, 6.96], "Te80": [9.97, 0.86, 2.95], "Te81": [11.49, 6.75, 2.25], "Te82": [1.1, 4.16, 7.5], "Te83": [0.91, 10.87, 0.69], "Te84": [8.3, 8.12, 3.68], "Te85": [2.99, 7.88, 0.73], "Te86": [4.61, 2.18, 2.3], "Te87": [9.21, 4.03, 1.27], "Te88": [3.28, 1.3, 8.41], "Te89": [4.22, 4.83, 5.76], "Te90": [11.85, 8.58, 10.97], "Te91": [7.32, 3.64, 4.33], "Te92": [8.41, 10.08, 0.89], "Te93": [2.71, 7.94, 4.46], "Te94": [1.26, 2.94, 0.89], "Te95": [0.41, 11.0, 7.84], "Te96": [10.24, 5.22, 5.53], "Te97": [9.75, 6.88, 8.78], "Te98": [1.85, 7.46, 9.15], "Te99": [1.41, 4.57, 3.79], "Te100": [6.65, 7.13, 6.54], "Te101": [11.05, 9.24, 5.81], "Te102": [7.05, 8.03, 10.84], "Cu103": [3.87, 0.58, 5.15]}}, "gap_in_hse06_ev": 3.91, "gap_in_r2scan_ev": 3.1, "levels": [{"charges": "+3/+2", "above_valence_edge_in_hse06_ev": 0.46, "below_conduction_edge_in_hse06_ev": 3.45, "above_valence_edge_in_r2scan_ev": 0.03, "notes_on_hse06": ["Here a carrier lies mainly on the film's atoms beyond the defect's first neighbours at charge +3, in a trap that the film has anyway or that the defect made."]}, {"charges": "+2/+1", "above_valence_edge_in_hse06_ev": 1.87, "below_conduction_edge_in_hse06_ev": 2.04, "above_valence_edge_in_r2scan_ev": 1.27}, {"charges": "+1/0", "above_valence_edge_in_hse06_ev": 2.49, "below_conduction_edge_in_hse06_ev": 1.42, "above_valence_edge_in_r2scan_ev": 1.84}, {"charges": "0/−1", "above_valence_edge_in_hse06_ev": 2.38, "below_conduction_edge_in_hse06_ev": 1.53, "above_valence_edge_in_r2scan_ev": 1.92}, {"charges": "+1/−1", "above_valence_edge_in_hse06_ev": 2.43, "below_conduction_edge_in_hse06_ev": 1.47, "above_valence_edge_in_r2scan_ev": 1.88}], "vertical_levels": [{"from_charge": "+2", "to_charge": "+1", "above_valence_edge_in_hse06_ev": 3.02, "below_conduction_edge_in_hse06_ev": 0.89}, {"from_charge": "+1", "to_charge": "+2", "above_valence_edge_in_hse06_ev": 0.57, "below_conduction_edge_in_hse06_ev": 3.34}, {"from_charge": "0", "to_charge": "+1", "above_valence_edge_in_hse06_ev": 0.68, "below_conduction_edge_in_hse06_ev": 3.22}, {"from_charge": "0", "to_charge": "−1", "above_valence_edge_in_hse06_ev": 3.58, "below_conduction_edge_in_hse06_ev": 0.33}, {"from_charge": "−1", "to_charge": "0", "above_valence_edge_in_hse06_ev": 1.06, "below_conduction_edge_in_hse06_ev": 2.85}], "u_by_charge_in_hse06_ev": {"+1": 0.62, "0": -0.1}, "states_in_hse06": [{"charge": "+3", "unpaired_electrons": 2, "carriers": "some trapped elsewhere in the film", "lowest_of_the_charges_tried_at_fermi_levels": "below 0.46 eV", "formation_energy_in_r2scan_ev": -2.76, "correction_included_in_hse06_ev": 0.97, "bonds_of_the_added_Cu": "O at 1.86, O at 1.88, O at 2.02, O at 2.17 Å", "atoms_with_most_spin": [{"atom": "Cu103", "spin": 0.78}, {"atom": "Te70", "spin": 0.31, "from_the_added_atom_angstrom": 6.8, "bonds": "O at 1.87, O at 1.97, O at 1.99, O at 1.99, O at 2.05 Å"}, {"atom": "O66", "spin": 0.16, "from_the_added_atom_angstrom": 5.2, "bonds": "Te at 1.96, Te at 1.97 Å"}, {"atom": "O18", "spin": 0.16, "from_the_added_atom_angstrom": 8.1, "bonds": "Te at 1.90, Te at 2.05 Å"}], "other_minima": [{"uncorrected_energy_over_this_in_hse06_ev": 0.67, "unpaired_electrons": 0, "carriers": "on or beside the defect"}], "unpaired_electrons_tried_in_either_method": [0, 2], "starts": {"HSE06": 2, "r²SCAN": 23}, "largest_force_ev_per_angstrom": 0.034, "relaxed_positions_of_atoms_that_moved_over_0.15_angstrom": {"O3": [12.5, 3.56, 6.67], "O4": [8.44, 5.46, 5.36], "O5": [10.98, 3.36, 11.43], "O6": [0.1, 9.65, 6.67], "O7": [3.15, 10.0, 11.99], "O8": [6.94, 1.13, 10.18], "O9": [11.5, 1.75, 4.86], "O10": [3.29, 4.14, 3.85], "O12": [9.79, 2.65, 2.53], "O15": [9.85, 3.46, 6.42], "O16": [2.33, -0.54, 7.11], "O17": [4.05, 2.6, 9.6], "O18": [11.34, 2.58, 8.8], "O19": [3.96, 6.04, 12.57], "O20": [1.69, 10.97, 2.67], "O21": [1.42, 6.24, 3.7], "O22": [2.07, 5.24, 6.18], "O24": [4.77, 11.41, 3.29], "O25": [7.91, 4.57, 2.68], "O28": [5.73, 8.6, 7.28], "O29": [1.83, 4.31, 10.76], "O33": [11.97, 0.72, 2.55], "O34": [2.73, 8.38, 3.21], "O36": [3.09, 8.22, 7.71], "O37": [4.59, 7.99, 0.92], "O38": [9.77, 0.17, 1.09], "O40": [2.93, 2.73, 0.65], "O41": [5.47, 5.76, 7.0], "O48": [1.14, 9.26, 9.33], "O50": [11.73, 10.47, 4.61], "O53": [12.45, 9.35, 1.35], "O54": [3.69, 9.3, 5.34], "O55": [3.08, 5.01, 8.61], "O57": [1.78, 0.86, 9.29], "O58": [4.03, 6.53, 4.9], "O61": [6.38, 5.96, 0.19], "O64": [1.12, 4.58, 1.87], "O65": [11.44, 7.31, 9.66], "Te69": [3.67, 4.33, 10.29], "Te70": [11.29, 2.14, 6.8], "Te71": [0.47, 0.58, 3.78], "Te76": [10.27, 2.03, 10.27], "Te77": [5.25, 5.98, 1.71], "Te78": [5.62, 11.36, 11.17], "Te80": [10.07, 0.79, 2.8], "Te82": [1.35, 4.31, 7.63], "Te83": [1.17, 10.76, 0.83], "Te85": [2.74, 7.66, 0.76], "Te86": [4.59, 2.44, 2.21], "Te89": [4.35, 4.78, 5.67], "Te93": [2.35, 7.49, 4.82], "Te94": [1.07, 2.95, 0.89], "Te95": [0.52, 11.0, 8.03], "Te99": [1.41, 4.27, 3.78], "Te101": [11.11, 9.25, 5.98], "Cu103": [3.53, -1.48, 3.22]}}, {"charge": "+2", "unpaired_electrons": 1, "carriers": "on or beside the defect", "lowest_of_the_charges_tried_at_fermi_levels": "above 0.46 eV and below 1.87 eV", "formation_energy_in_r2scan_ev": -2.73, "correction_included_in_hse06_ev": 0.54, "bonds_of_the_added_Cu": "O at 1.86, O at 1.89, O at 2.05, O at 2.06 Å", "atoms_with_most_spin": [{"atom": "Cu103", "spin": 0.77}], "other_minima": [{"uncorrected_energy_over_this_in_hse06_ev": 0.13, "unpaired_electrons": 1}], "unpaired_electrons_tried_in_either_method": [1], "starts": {"HSE06": 3, "r²SCAN": 20}, "largest_force_ev_per_angstrom": 0.041, "relaxed_positions_of_atoms_that_moved_over_0.15_angstrom": {"O6": [0.1, 9.64, 6.6], "O7": [3.15, 9.94, 11.85], "O10": [3.24, 4.15, 3.88], "O12": [9.78, 2.67, 2.59], "O16": [2.37, -0.57, 7.11], "O17": [4.12, 2.71, 9.54], "O19": [3.99, 6.03, 12.55], "O20": [1.79, 10.95, 2.57], "O21": [1.4, 6.26, 3.68], "O24": [4.78, 11.39, 3.26], "O25": [7.91, 4.58, 2.72], "O27": [4.54, 11.55, 9.7], "O28": [5.69, 8.54, 7.31], "O29": [1.95, 4.3, 10.78], "O33": [11.98, 0.72, 2.52], "O34": [2.72, 8.38, 3.22], "O36": [3.03, 8.19, 7.7], "O37": [4.6, 7.98, 0.89], "O38": [9.76, 0.19, 1.1], "O40": [3.03, 2.67, 0.74], "O46": [5.33, 4.05, 1.51], "O50": [11.65, 10.48, 4.57], "O53": [12.48, 9.34, 1.32], "O54": [3.67, 9.29, 5.35], "O57": [1.83, 0.92, 9.36], "O58": [3.99, 6.54, 4.95], "O61": [6.41, 5.97, 0.19], "O64": [1.17, 4.57, 1.86], "O65": [11.46, 7.32, 9.66], "Te69": [3.73, 4.46, 10.15], "Te71": [0.43, 0.63, 3.78], "Te77": [5.27, 5.99, 1.7], "Te78": [5.66, 11.4, 11.2], "Te80": [10.09, 0.79, 2.81], "Te83": [1.22, 10.74, 0.78], "Te85": [2.74, 7.64, 0.72], "Te86": [4.59, 2.44, 2.18], "Te93": [2.33, 7.52, 4.83], "Te99": [1.37, 4.31, 3.8], "Cu103": [3.49, -1.46, 3.21]}}, {"charge": "+1", "unpaired_electrons": 0, "carriers": "on or beside the defect", "lowest_of_the_charges_tried_at_fermi_levels": "above 1.87 eV and below 2.43 eV", "formation_energy_in_r2scan_ev": -1.46, "correction_included_in_hse06_ev": 0.22, "bonds_of_the_added_Cu": "O at 1.85, O at 1.87 Å", "unpaired_electrons_tried_in_either_method": [0, 2], "starts": {"HSE06": 1, "r²SCAN": 20}, "largest_force_ev_per_angstrom": 0.038, "relaxed_positions_of_atoms_that_moved_over_0.15_angstrom": {"O2": [3.25, 7.56, 10.31], "O7": [2.78, 10.1, 11.66], "O19": [4.27, 6.35, 12.54], "O20": [1.36, 10.99, 2.39], "O27": [4.61, 11.54, 9.72], "O34": [3.06, 8.37, 3.13], "O36": [2.85, 8.17, 7.73], "O37": [4.57, 8.55, 0.47], "O40": [3.08, 2.56, 0.74], "O48": [0.88, 9.15, 9.27], "O54": [3.7, 9.29, 5.48], "O61": [6.54, 5.96, 0.28], "O64": [1.36, 4.59, 1.83], "Te75": [3.99, 9.6, 7.29], "Te78": [5.67, 11.32, 11.25], "Te83": [0.8, 10.79, 0.59], "Te85": [2.86, 7.87, 0.66], "Te86": [4.6, 2.33, 2.22], "Te93": [2.47, 7.73, 4.76], "Te98": [1.7, 7.44, 9.2], "Cu103": [3.93, -1.5, 2.89]}}, {"charge": "0", "unpaired_electrons": 1, "carriers": "on or beside the defect", "formation_energy_in_r2scan_ev": 0.38, "bonds_of_the_added_Cu": "O at 1.86, O at 1.89, O at 2.15, Te at 2.63 Å", "atoms_with_most_spin": [{"atom": "Cu103", "spin": 0.49}, {"atom": "Te73", "spin": 0.27, "from_the_added_atom_angstrom": 2.6, "bonds": "O at 1.96, O at 2.02, O at 2.33, Cu at 2.63 Å"}], "unpaired_electrons_tried_in_either_method": [1], "starts": {"HSE06": 1, "r²SCAN": 23}, "largest_force_ev_per_angstrom": 0.037, "relaxed_positions_of_atoms_that_moved_over_0.15_angstrom": {"O4": [8.6, 5.92, 5.3], "O10": [3.2, 4.21, 4.07], "O11": [6.12, 2.5, 5.91], "O14": [8.13, 0.66, 7.0], "O16": [2.27, -0.28, 7.22], "O24": [4.38, 11.93, 3.0], "O26": [6.42, 2.14, 3.19], "O29": [2.13, 4.3, 10.91], "O30": [10.73, 7.35, 3.62], "O31": [10.52, 7.31, 0.87], "O34": [3.08, 8.47, 3.11], "O39": [6.76, 8.56, 3.69], "O40": [2.88, 2.18, 0.88], "O41": [5.68, 5.65, 6.93], "O42": [5.55, 11.25, 6.55], "O44": [6.86, 10.81, 1.8], "O46": [5.33, 4.01, 1.22], "O52": [1.2, 2.29, 3.0], "O55": [2.97, 5.11, 8.5], "O56": [9.17, 9.43, 2.55], "O61": [6.73, 5.96, 0.14], "O62": [9.03, 8.79, 5.11], "O63": [5.73, 4.66, 4.39], "Te71": [0.33, 0.64, 3.73], "Te73": [6.01, 10.37, 3.58], "Te75": [4.25, 9.63, 7.3], "Te77": [5.66, 5.76, 1.67], "Te79": [6.31, 1.18, 7.2], "Te81": [11.72, 6.63, 2.19], "Te84": [8.61, 7.85, 3.56], "Te85": [3.0, 7.87, 0.49], "Te91": [7.23, 3.44, 4.24], "Te93": [2.59, 7.83, 4.78], "Te98": [1.87, 7.48, 8.99], "Cu103": [3.52, -1.23, 2.67]}}, {"charge": "−1", "unpaired_electrons": 0, "carriers": "on or beside the defect", "lowest_of_the_charges_tried_at_fermi_levels": "above 2.43 eV", "formation_energy_in_r2scan_ev": 2.3, "correction_included_in_hse06_ev": -0.14, "bonds_of_the_added_Cu": "O at 1.96, O at 2.04, Te at 2.48 Å", "unpaired_electrons_tried_in_either_method": [0], "starts": {"HSE06": 1, "r²SCAN": 20}, "largest_force_ev_per_angstrom": 0.042, "relaxed_positions_of_atoms_that_moved_over_0.15_angstrom": {"O1": [10.88, 6.13, 7.12], "O4": [8.57, 5.96, 5.4], "O8": [7.17, 0.97, 10.32], "O11": [6.17, 2.39, 5.95], "O14": [8.23, 0.65, 7.1], "O17": [4.1, 2.8, 9.49], "O20": [1.06, 10.66, 2.58], "O23": [5.28, 1.58, 0.47], "O24": [3.38, 11.86, 2.0], "O25": [7.68, 4.45, 2.7], "O26": [6.46, 1.88, 3.22], "O27": [4.66, 11.5, 9.68], "O28": [5.72, 8.28, 7.69], "O29": [1.91, 4.42, 10.74], "O30": [10.64, 7.42, 3.68], "O31": [10.51, 7.63, 0.95], "O34": [3.4, 8.55, 3.17], "O36": [2.94, 8.07, 7.68], "O37": [4.72, 8.53, 0.44], "O38": [9.49, 0.29, 1.25], "O39": [6.77, 8.84, 3.87], "O40": [2.9, 2.76, 0.67], "O41": [5.76, 5.49, 6.88], "O42": [5.73, 11.12, 6.58], "O44": [6.9, 10.86, 1.81], "O46": [5.29, 3.87, 1.25], "O51": [7.8, 6.74, 8.13], "O52": [1.31, 2.17, 2.72], "O53": [12.25, 9.99, 0.7], "O54": [4.07, 9.25, 5.61], "O58": [4.15, 6.56, 5.06], "O62": [9.05, 8.88, 5.23], "O63": [5.72, 4.46, 4.34], "O64": [1.27, 4.69, 1.88], "O65": [11.57, 7.23, 9.74], "O67": [0.81, 7.71, 11.07], "O68": [10.79, 5.08, 2.18], "Te69": [3.66, 4.54, 10.06], "Te71": [0.36, 0.52, 3.56], "Te73": [6.51, 10.78, 3.81], "Te75": [4.27, 9.5, 7.45], "Te77": [5.58, 5.6, 1.76], "Te79": [6.4, 1.08, 7.24], "Te83": [1.23, 11.07, 0.72], "Te84": [8.54, 7.98, 3.67], "Te86": [4.19, 2.02, 1.96], "Te89": [4.34, 4.74, 5.65], "Te90": [11.94, 8.82, 10.98], "Te91": [7.22, 3.22, 4.23], "Te93": [2.76, 7.9, 4.76], "Te94": [1.04, 3.08, 0.94], "Te97": [9.88, 6.88, 8.89], "Te99": [1.37, 4.67, 3.92], "Te100": [6.82, 7.03, 6.62], "Cu103": [4.21, -1.1, 2.85]}}]}